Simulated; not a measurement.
{"formula": "WFePt6", "space_group": "C2/m", "property": "magnetic ground state among collinear orders", "method": {"name": "r²SCAN", "program": "dft", "known_error": "On metals of V to Ni other than oxides and halides in our tests, it told rightly whether a magnet has a net moment or is an antiferromagnet in 82 of 96, made strong magnets' net moments 14% too large on average, and gave moments to 13 of 22 that have no magnetic order. Its competing phases and elements may have used any of our builds. Put on one zero, their energies agreed within 0.13 meV per atom in nine of ten, but about one magnetic run in fifty ended in another state."}, "notes": ["The moments are spins alone, and a site's is that within a sphere whose radius is about 0.4 of its atom's shortest bond.", "A label such as Pt1 counts that element's sites, in the structure's order.", "The values with spin–orbit coupling rest on a further run, with no atom moved and the spins started along c. All the others leave it out.", "The polarisation is averaged over about 0.1 eV.", "Moments that are too large can reverse the polarisation's sign, as they do in iron.", "r²SCAN puts the magnetic metals Cr, Fe and Co too low in energy beside many of their compounds, so one that has been made can seem unstable, most of all where that element is among its competing phases.", "In our tests r²SCAN made most magnetic metals' net moments too large, a few by over half. A weak moment can be several times too large, and even a large one may not be real."], "caution": "Some of these results are doubtful; see the notes after them.", "structure": {"cell": {"a": 8.786, "b": 3.903, "c": 7.815, "beta": 116.56}, "sites": [["W", "2a", 0, 0, 0], ["Fe", "2c", 0, 0, 0.5], ["Pt", "4i", 0.2511, 0, 0.3762], ["Pt", "4i", 0.2487, 0, 0.8744], ["Pt", "4i", 0.4975, 0, 0.7543]], "relaxed_in": "r²SCAN", "starting_structure": "a calculated one from the Alexandria database"}, "values": {"magnetic_order": "ferromagnetic", "kind_of_order_is_decided_in_this_method": true, "net_moment_μB_per_formula_unit": 4.24, "magnetisation_T": 0.41, "site_moments_μB": {"W": 0.03, "Fe": 3.53, "Pt1": 0.22, "Pt2": 0.11, "Pt3": 0.06}, "spin_polarisation_at_fermi_level_percent": 2, "with_spin_orbit": {"sizes_of_spin_moments_μB": {"Fe": 3.52, "Pt": {"from": 0.07, "to": 0.21}}, "net_spin_moment_μB_per_formula_unit": 4.23}, "without_it_on_the_same_k_points": {"sizes_of_spin_moments_μB": {"Fe": 3.54, "Pt": {"from": 0.07, "to": 0.23}}, "net_spin_moment_μB_per_formula_unit": 4.32}, "list_of_orders": [{"order": "parallel spins", "energy_meV_per_magnetic_atom": 0}, {"order": "spins opposed in none of the Fe–Fe pairs at 3.90 Å, none at 4.81 Å and half at 7.32 Å", "energy_meV_per_magnetic_atom": 13.6}, {"order": "spins opposed in half of the Fe–Fe pairs at 3.90 Å, 1/4 at 4.81 Å and half at 7.32 Å", "energy_meV_per_magnetic_atom": 24}, {"order": "spins opposed in none of the Fe–Fe pairs at 3.90 Å, half at 4.81 Å and 1/4 at 7.32 Å", "energy_meV_per_magnetic_atom": 28}, {"order": "spins opposed in all of the Fe–Fe pairs at 3.90 Å, half at 4.81 Å and half at 7.32 Å", "energy_meV_per_magnetic_atom": 48}]}, "ground_state": {"method": "r²SCAN", "program": "dft", "energy_above_hull_meV_per_atom": 24}, "notes_on_the_results": {"notes": ["By their coarse meshes of k-points, the list's energies can be several meV off.", "This is the lowest state found from nine collinear starts. The list's distances and energies, per Fe, are from rougher runs with fewer k-points, on the structure relaxed from parallel spins. With the full k-points, and relaxed only where that promised a gain, the best other state lies 16.2 meV per Fe higher. The list leaves out further states, from +34 up."]}}